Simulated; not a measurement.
{"formula": "C26H28Cl2CuN4O8", "space_group": "P-1", "property": "Bader charges", "method": {"name": "r²SCAN+rVV10, with Bader's analysis of the density", "program": "our DFT code", "known_error": "In our tests on over 100 crystals, our DFT code's and VASP's mean charges of an element differed by 0.01 e in the median, and by about 0.3 e at most, in perchlorates, where our DFT code's match a calculation with all the electrons."}, "notes": ["Sites are numbered by element in the order of the structure's list, and are given only where an element's atoms differ by 0.05 e or more.", "A Bader charge is not an oxidation state: in a salt it's usually smaller, and in an alloy it also counts how the atoms share the space.", "Our own script averages the atoms' charges, and gives any maximum of the density on a bond between two like atoms of a non-metal or metalloid to those atoms.", "The remaining notes are on the crystal's structure and ground state.", "r²SCAN binds monovalent Cu in oxides too weakly against divalent Cu and the metal, by about 0.1 eV for each Cu atom in our test against measurement. So it makes Cu₂O unstable against CuO and Cu, though the real one is stable. r²SCAN binds monovalent Cu in halides too weakly against divalent Cu and the metal, by 0.3 to 0.5 eV for each Cu atom in our tests against measurement. So it makes the real CuCl, CuBr and CuI unstable, and halides with less Cu too stable.", "Without a U, the gap in r²SCAN+rVV10 of a compound with moments on an open d shell can be several times too narrow.", "r²SCAN+rVV10 can choose the wrong magnetic order, or give one to a crystal that really has none."], "caution": "The crystal's structure or ground state is in some doubt; see the notes after the results.", "values": {"mean_charges_e": {"N": -1.33, "H": 0.14, "Cu": 1.09, "C": 0.45, "O": -1.25, "Cl": -0.66}, "charges_of_unlike_sites_e": {"H1": 0.09, "H2": 0.65, "H3": 0.1, "H4": 0.13, "H5": 0.08, "H6": 0.07, "H7": 0.1, "H8": 0.1, "H9": 0.19, "H10": 0.07, "H11": 0.05, "H12": 0.09, "H13": 0.08, "H14": 0.09, "C1": 1.69, "C2": 1.69, "C3": 0.33, "C4": 0.01, "C5": -0.02, "C6": -0.03, "C7": -0.03, "C8": 0.38, "C9": 1.14, "C10": -0.02, "C11": 0.39, "C12": 0.34, "C13": 0.01}, "mean_basin_volumes_Å3": {"N": 10.8, "H": 5.5, "Cu": 12.1, "C": 8.5, "O": 16.0, "Cl": 33.8}}, "structure": {"cell": {"a": 6.968, "b": 8.849, "c": 11.016, "alpha": 106.29, "beta": 94.05, "gamma": 102.26}, "sites": [["N", "2i", 0.2726, 0.9258, 0.6808], ["N", "2i", 0.443, 0.1708, 0.7893], ["H", "2i", 0.0115, 0.7435, 0.6449], ["H", "2i", 0.1252, 0.3392, 0.808], ["H", "2i", 0.1994, 0.6931, 0.5539], ["H", "2i", 0.1336, 0.8539, 0.4131], ["H", "2i", 0.1462, 0.5525, 0.0441], ["H", "2i", 0.2, 0.6388, 0.2102], ["H", "2i", 0.2138, 0.0737, 0.3101], ["H", "2i", 0.2165, 0.7479, 0.8433], ["H", "2i", 0.3772, 0.9879, 0.8811], ["H", "2i", 0.4028, 0.692, 0.7544], ["H", "2i", 0.4064, 0.3453, 0.4304], ["H", "2i", 0.4697, 0.7224, 0.0166], ["H", "2i", 0.4644, 0.5845, 0.3377], ["H", "2i", 0.4962, 0.5874, 0.1049], ["Cu", "1a", 0, 0, 0], ["C", "2i", 0.1352, 0.5102, 0.727], ["C", "2i", 0.1251, 0.7966, 0.1091], ["C", "2i", 0.1709, 0.7539, 0.6491], ["C", "2i", 0.2206, 0.9747, 0.4664], ["C", "2i", 0.2232, 0.6629, 0.1199], ["C", "2i", 0.2428, 0.683, 0.7481], ["C", "2i", 0.2663, 0.0975, 0.4102], ["C", "2i", 0.2899, 0.0162, 0.5958], ["C", "2i", 0.3651, 0.0225, 0.795], ["C", "2i", 0.3775, 0.2542, 0.4797], ["C", "2i", 0.4001, 0.1727, 0.6651], ["C", "2i", 0.4408, 0.6935, 0.1044], ["C", "2i", 0.4482, 0.2952, 0.6084], ["O", "2i", -0.0201, 0.8172, 0.1672], ["O", "2i", 0.001, 0.5673, 0.3575], ["O", "2i", 0.1918, 0.8807, 0.0378], ["O", "2i", 0.2054, 0.4536, 0.8157], ["Cl", "2i", 0.2029, 0.2356, 0.1317]], "relaxed_in": "r²SCAN+rVV10", "starting_structure": "a measured one from the Crystallography Open Database"}, "ground_state": {"method": "r²SCAN+rVV10", "program": "our DFT code", "energy_above_hull_meV_per_atom": 183, "magnetic_order": "ferromagnetic", "kind_of_order_is_decided_in_this_method": false}, "notes_on_the_results": {"notes": ["The remaining notes are on the crystal's structure and ground state.", "Its volume ends 6% smaller than in the measured structure from which it began. The calculation leaves out thermal and zero-point expansion.", "The magnetic order is undecided, since the lowest states are too close to rank with confidence.", "The gap depends on the order: in r²SCAN+rVV10 and on the same k-points, another state, with opposed spins and no net moment, has a gap that is 0.08 eV wider."]}, "run_times": {"this_property": ["Our DFT code, r²SCAN+rVV10 single point with Bader charges (69 atoms, 72 k-points, spin-polarised): 3.2 min on 16 vCPUs (Intel Xeon)."]}}